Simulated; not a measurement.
{"formula": "MgMnPt2", "space_group": "P4/mmm", "property": "optical response and colour of a metal", "method": {"name": "r²SCAN", "program": "dft", "known_error": "In our tests on 21 metals, its reflectance near 633 nm missed the measured one by 4 percentage points in the median, but by 19 to 28 in copper, TiN and AuAl₂, and in an earlier test by 38 in VN."}, "notes": ["The spectrum is that of independent particles, without local fields or spin–orbit coupling. The free electrons' damping isn't calculated, but taken as 0.1 eV. The transitions between bands are smeared by 0.1 eV, and their lifetimes, which would smooth peaks and dips, are left out.", "A reflectance is a flat surface's at normal incidence, and the colour is that of its mirror reflection in daylight. They and ε are means over polarisations. The film is free-standing and has that mean ε, and the sunlight is AM1.5G. The sphere is far smaller than the wavelength, and a value for a range is a mean over photon energy. The dip is the lowest clear local minimum from 390 to 750 nm, and its place is only rough.", "These are the figures of the magnetic order that is given, and can change much with that order. The plasma energy and colour can be far off if the moments are false.", "The lowest plasmon is taken as the first energy at which ε₁ rises through zero with an ε₂ under 2, or under 5 if that zero is sharp.", "The remaining notes are on the crystal's structure and ground state.", "r²SCAN can give a metal moments that are too large, or that the real one lacks, and can choose the wrong order."], "structure": {"cell": {"a": 4.134, "c": 3.542}, "sites": [["Mg", "1a", 0, 0, 0], ["Mn", "1c", 0.5, 0.5, 0], ["Pt", "2e", 0, 0.5, 0.5]], "relaxed_in": "r²SCAN", "starting_structure": "a calculated one from the Alexandria database"}, "values": {"unscreened_plasma_energy_of_free_electrons_eV": 5.35, "least_unscreened_plasma_energy_over_polarisations_eV": 4.76, "polarisation_of_plasmon_and_onset": "along c", "lowest_plasmon_eV": null, "interband_onset_eV": null, "reflectance_percent": {"450 nm": 49, "550 nm": 54, "633 nm": 57, "650 nm": 58}, "permittivity_at_633_nm": {"ε1": -4.6, "ε2": 16}, "dip_in_reflectance": {"wavelength_nm": 400, "reflectance_percent": 44}, "interband_ε2": {"0.5 eV": 51, "0.75 eV": 52, "1 eV": 43, "1.25 eV": 28, "1.5 eV": 22, "2 eV": 16, "3 eV": 11, "5 eV": 6.8}, "plasmonic_quality_−ε1/ε2_at_633_nm": 0.28, "colour_CIELAB": {"L*": 79, "a*": 0, "b*": 5, "C*": 5}, "sunlight_absorbed_by_an_opaque_piece_percent": 36, "daylight_through_a_10_nm_film_percent": 28, "width_of_hyperbolic_range_eV": 0.0, "absorption_of_a_small_sphere_in_water_um2_per_um3": {"400 to 700 nm": 19, "700 to 1350 nm": 4.5}, "mean_interband_ε2_from_800_to_2500_nm": 40}, "ground_state": {"method": "r²SCAN", "program": "dft", "energy_above_hull_meV_per_atom": 24, "magnetic_order": "antiferromagnetic"}, "notes_on_the_results": {"notes": ["The free electrons' plasma energy is 5.35 eV (4.8 across c and 6.4 along c). The plasmon is given for light polarised along c, where the crystal conducts best. That polarisation's ε₁ first rises through zero at 2.80 eV, but with an ε₂ of 9.2 that is too damped to count as a plasmon. That polarisation has no plasmon up to 24 eV.", "For light polarised along c, the ε₂ of the transitions between bands is already over 1 at 0.3 eV, the lowest energy that is looked at, so no onset is given.", "At 633 nm, depending on the polarisation, it reflects 58% across c and 55% along c, a contrast of 3 points.", "The absorption of a small sphere of it in water has no strong, clear peak between 0.5 and 5 eV, but rises to 77 μm² per μm³ by 5 eV. The sphere's plasmon needs ε₁ near −3.5 and a small ε₂.", "From 2.80 eV to 3.43 eV, ε₁ is negative for one polarisation and positive for another, and that is the widest of several such stretches. But to count as hyperbolic it has to be larger in size than ε₂ in both, and no such range is 0.05 eV wide. Within that stretch it comes nearest at 2.94 eV, where ε is −2.0 + 12i across c and 1.5 + 9.3i along c."]}, "run_times": {"this_property": ["r²SCAN single point with independent-particle optics (8 atoms, 700 k-points, 175-point k-mesh for the optics, 132 bands, k·p interpolation between the k-points, spin-polarised): 1.9 min on 4 vCPUs (Intel Xeon)."]}}